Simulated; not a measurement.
{"formula": "C7H10F6O4", "space_group": "C2/c", "property": "Bader charges", "method": {"name": "r²SCAN+rVV10, with Bader's analysis of the density", "program": "our DFT code", "known_error": "In our tests on over 100 crystals, our DFT code's and VASP's mean charges of an element differed by 0.01 e in the median, and by about 0.3 e at most, in perchlorates, where our DFT code's match a calculation with all the electrons."}, "notes": ["Sites are numbered by element in the order of the structure's list, and are given only where an element's atoms differ by 0.05 e or more.", "A Bader charge is not an oxidation state: in a salt it's usually smaller, and in an alloy it also counts how the atoms share the space.", "Our own script averages the atoms' charges, and gives any maximum of the density on a bond between two like atoms of a non-metal or metalloid to those atoms.", "The remaining notes are on the crystal's structure and ground state.", "In a crystal of molecules, the gap in r²SCAN+rVV10 was typically 35 to 45% narrower than by G₀W₀ in our tests."], "values": {"mean_charges_e": {"C": 0.98, "H": 0.18, "O": -1.15, "F": -0.68}, "charges_of_unlike_sites_e": {"C1": -0.02, "C2": 1.14, "C3": 1.87, "C4": 0.44, "H1": 0.63, "H2": 0.09, "H3": 0.06, "H4": 0.08, "H5": 0.04}, "mean_basin_volumes_Å3": {"C": 5.7, "H": 5.4, "O": 14.1, "F": 14.5}}, "structure": {"cell": {"a": 17.47, "b": 6.522, "c": 9.025, "beta": 107.18}, "sites": [["C", "4e", 0, 0.0767, 0.25], ["C", "8f", 0.0667, 0.209, 0.2207], ["C", "8f", 0.138, 0.0709, 0.2163], ["C", "8f", 0.1542, 0.5138, 0.85], ["H", "8f", 0.0106, 0.3558, 0.4361], ["H", "8f", 0.0247, -0.0207, 0.3511], ["H", "8f", 0.1478, 0.4521, 0.7348], ["H", "8f", 0.1493, 0.3914, 0.9282], ["H", "8f", 0.2119, 0.4097, 0.3946], ["O", "8f", 0.0439, 0.3072, 0.0771], ["O", "8f", 0.0903, 0.3462, 0.3465], ["F", "8f", 0.1134, 0.0892, 0.6204], ["F", "8f", 0.1757, -0.0041, 0.3572], ["F", "8f", 0.1922, 0.174, 0.1665]], "relaxed_in": "r²SCAN+rVV10", "starting_structure": "a measured one from the Crystallography Open Database"}, "ground_state": {"method": "r²SCAN+rVV10", "program": "our DFT code", "energy_above_hull_meV_per_atom": 259, "magnetic_order": "none"}, "notes_on_the_results": {"notes": ["The basins leave out 3% of the cell, where the density is under 0.001 electrons per bohr³.", "The remaining notes are on the crystal's structure and ground state.", "Its volume ends 7% smaller than in the measured structure from which it began. The calculation leaves out thermal and zero-point expansion."]}, "run_times": {"this_property": ["Our DFT code, r²SCAN+rVV10 single point with Bader charges (54 atoms, 100 k-points): 24 s on 16 vCPUs (AMD EPYC)."]}}